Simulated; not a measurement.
{"formula": "Ba4BiInO8", "space_group": "Cmmm", "property": "Seebeck coefficient against doping and temperature", "of": {"carriers": "holes"}, "method": {"name": "Boltzmann equation at a constant relaxation time, on r²SCAN's bands with spin–orbit coupling", "program": "The DFT code and BoltzTraP2 26.3.1", "known_error": "In our only tests with gaps over 1 eV in r²SCAN, on three oxides and TiCoSb, whose gaps reach 2.2 eV, it fell short of all 14 measured coefficients, typically by a third."}, "notes": ["BoltzTraP2 interpolated the bands from 141 k-points that symmetry leaves distinct, and misses further points near the edges by about 2 meV.", "Each mass is that of one parabolic band with as many holes and the same conductivity or Seebeck coefficient.", "The values without an axis are for grains of all orientations side by side.", "While one sign of carrier conducts, the coefficient depends on how the relaxation time changes with energy, and not on its length. The second set of values has scattering in proportion to the density of states, which in doped crystals missed measurements by more, nearly always falling short, and sometimes had the wrong sign.", "Doping only moves the Fermi level in the static crystal's bands, which is crude at 10²¹ per cm³. Phonon drag and polarons are left out, and whether the crystal can be so doped or so heated isn't calculated.", "The remaining notes are on the crystal's structure and ground state.", "The gap of an oxide of Zn, Cd, In or tetravalent Sn in r²SCAN is often half the real one."], "caution": "Some of these results are doubtful; see the notes after them.", "structure": {"cell": {"a": 6.022, "b": 13.324, "c": 6.026}, "sites": [["Ba", "4i", 0, 0.3556, 0], ["Ba", "4j", 0, 0.1472, 0.5], ["Bi", "2a", 0, 0, 0], ["In", "2c", 0.5, 0, 0.5], ["O", "4i", 0, 0.1596, 0], ["O", "4j", 0, 0.3395, 0.5], ["O", "8o", 0.2465, 0, 0.2436]], "relaxed_in": "r²SCAN", "starting_structure": "a calculated one, made by putting other elements into a structure from the Materials Project or the Crystallography Open Database and relaxing it with the learned potential PET-OMat"}, "values": {"net_doping_per_cm3": [1e+18, 1e+19, 1e+20, 1e+21], "seebeck_coefficient_microvolt_per_K": {"300 K": [655, 457, 263, 103], "600 K": [745, 547, 350, 162], "900 K": [800, 602, 404, 212]}, "seebeck_coefficient_with_scattering_by_density_of_states_microvolt_per_K": {"300 K": [600, 402, 211, 40], "600 K": [683, 485, 288, 98], "900 K": [739, 540, 342, 149]}, "seebeck_coefficient_by_axis_microvolt_per_K": {"a": {"300 K": [659, 461, 267, 102], "600 K": [742, 544, 347, 156], "900 K": [795, 597, 399, 205]}, "b": {"300 K": [656, 459, 272, 149], "600 K": [789, 591, 395, 210], "900 K": [845, 647, 449, 256]}, "c": {"300 K": [651, 453, 257, 92], "600 K": [736, 538, 341, 154], "900 K": [791, 593, 395, 202]}}, "conductivity_over_relaxation_time_1e18_per_ohm_m_s": {"300 K": [0.012, 0.12, 1.2, 10], "600 K": [0.0087, 0.086, 0.85, 7.3], "900 K": [0.0058, 0.058, 0.57, 5.1]}, "conductivity_over_relaxation_time_by_axis_1e18_per_ohm_m_s": {"a": {"300 K": [0.016, 0.16, 1.6, 15], "600 K": [0.012, 0.12, 1.2, 10], "900 K": [0.0078, 0.078, 0.77, 6.8]}, "b": {"300 K": [0.0034, 0.034, 0.32, 3.3], "600 K": [0.003, 0.03, 0.3, 2.9], "900 K": [0.0025, 0.025, 0.25, 2.4]}, "c": {"300 K": [0.016, 0.16, 1.6, 13], "600 K": [0.011, 0.11, 1.1, 9.0], "900 K": [0.0071, 0.071, 0.7, 6.1]}}, "fermi_level_below_the_valence_band_top_eV": {"300 K": [-0.13, -0.07, -0.01, 0.09], "600 K": [-0.33, -0.21, -0.09, 0.04], "900 K": [-0.57, -0.39, -0.21, -0.02]}, "conductivity_mass_in_electron_masses": {"300 K": [2.3, 2.3, 2.4, 2.7], "600 K": [3.3, 3.3, 3.3, 3.9], "900 K": [4.9, 4.9, 4.9, 5.5]}, "seebeck_mass_in_electron_masses": {"300 K": [3.5, 3.5, 3.5, 3.7], "600 K": [3.5, 3.5, 3.5, 3.4], "900 K": [3.6, 3.6, 3.6, 3.6]}, "highest_power_factor_over_relaxation_time_1e10_W_per_m_K2_s": {"300 K": 11, "600 K": 19, "900 K": 23}, "doping_at_that_power_factor_per_cm3": {"300 K": 6e+20, "600 K": 8e+20, "900 K": 1e+21}, "seebeck_coefficient_at_that_power_factor_microvolt_per_K": {"300 K": 133, "600 K": 180, "900 K": 212}, "gap_of_these_bands_eV": 1.94}, "ground_state": {"method": "r²SCAN", "program": "dft", "energy_above_hull_meV_per_atom": 0, "magnetic_order": "none"}, "notes_on_the_results": {"notes": ["The bands have a gap of 1.94 eV, against a gap of 1.92 eV without spin–orbit coupling.", "Within 0.3 eV of their top, the valence bands have maxima at a point near k = (0.57, 0.01, 0.5) (2 valleys), at the zone-boundary point k = (0, 1, 0) (one valley, 0.09 eV lower), at Γ (one valley, 0.11 eV lower), at a point near k = (0.17, 1, 0.5) (2 valleys, 0.20 eV lower) and further off at other points. Here k is in the reciprocal axes of the conventional cell. Valleys with a barrier of under 15 meV between them count as one.", "The highest power factor is sought among the dopings of 10¹⁷ to 10²¹ per cm³ that give the coefficient the carriers' own sign, and leave the Fermi level within 0.5 eV of the gap. At 900 K it is still rising at one of those limits."]}, "run_times": {"this_property": ["r²SCAN+SOC single point with band energies, 3 runs (14 atoms, 36 k-points): from 13 s (bands at 27 k-points) to 36 s (bands at 118 k-points) on 16 vCPUs (Intel Xeon), summing to 66 s.", "BoltzTraP2, band interpolation and Boltzmann transport (14 atoms, 13 bands, 141 irreducible k-points): 5 s on 4 vCPUs (AMD EPYC).", "BoltzTraP2, band interpolation and search for valleys (14 atoms, 13 bands, 141 irreducible k-points): 2 s on 4 vCPUs (AMD EPYC).", "Together these used 18 vCPU-minutes."]}}